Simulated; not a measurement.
{"formula": "Fe3B7O14", "space_group": "Cc", "property": "refractive index and optical absorption", "method": {"name": "r²SCAN+U by independent particles, moved to HSE06's gap, without excitons, local fields, phonons or spin–orbit coupling", "program": "dft", "known_error": "We have no test on magnets, and in our tests on 54 other crystals with direct gaps over 1.2 eV, it missed the refractive index measured below the gap by 3% on average."}, "notes": ["In a magnet one shift for all transitions is crude, and those within an ion's own shell, which colour many such crystals, are missing.", "The onsets share the error of HSE06's gap. In our tests on 44 magnetic insulators of 3d metals, HSE06 missed the measured gap, mostly an edge of absorption, by 0.7 eV on average, and was usually too wide.", "The remaining notes are on the crystal's structure and ground state.", "In our tests on oxides, the gap in r²SCAN with a U missed measured ones by 0.5 eV on average, and was about as often too wide as too narrow.", "r²SCAN+U can choose the wrong magnetic order, or give one to a crystal that really has none.", "With a U, an order of the d orbitals can distort a crystal far more than it really does."], "structure": {"cell": {"a": 14.727, "b": 8.488, "c": 8.597, "beta": 125.33}, "sites": [["Fe", "4a", 0, 0.0562, 0], ["Fe", "4a", 0.0004, 0.4402, 0.0105], ["Fe", "4a", 0.3102, 0.2516, 0.5114], ["B", "4a", 0.0102, 0.2532, 0.7166], ["B", "4a", 0.1507, 0.2486, 0.6515], ["B", "4a", 0.185, 0.2518, 0.0563], ["B", "4a", 0.2545, 0.0016, 0.7184], ["B", "4a", 0.2553, 0.492, 0.7172], ["B", "4a", 0.3361, 0.0962, 0.0549], ["B", "4a", 0.3364, 0.4026, 0.0518], ["O", "4a", 0.0714, 0.3323, 0.6506], ["O", "4a", 0.082, 0.1743, 0.9032], ["O", "4a", 0.1457, 0.0865, 0.6447], ["O", "4a", 0.1627, 0.4115, 0.0766], ["O", "4a", 0.2317, 0.163, 0.2306], ["O", "4a", 0.2315, 0.3256, 0.6499], ["O", "4a", 0.2696, 0.251, 0.0059], ["O", "4a", 0.2746, 0.485, 0.4016], ["O", "4a", 0.2794, 0.0273, 0.58], ["O", "4a", 0.3472, 0.0566, 0.9037], ["O", "4a", 0.359, 0.4662, 0.2321], ["O", "4a", 0.4407, 0.3707, 0.0769], ["O", "4a", 0.445, 0.1271, 0.23], ["O", "4a", 0.4658, 0.2666, 0.5798]], "relaxed_in": "r²SCAN+U (U = 2.5 eV on Fe)", "starting_structure": "a guess, made by putting other elements into another crystal's structure, and relaxing or resizing it with learned potentials"}, "values": {"refractive_index_at_long_wavelengths": 1.77, "electronic_permittivity": 3.14, "refractive_index_at_589_nm": 1.82, "refractive_index_at_589_nm_by_polarisation": {"perpendicular to the ab plane": 1.74, "along a": 1.83, "along b": 1.88}, "birefringence_at_long_wavelengths": 0.111, "birefringence_at_589_nm": 0.141, "abbe_number": null, "onset_of_direct_absorption_at_1_per_μm_eV": 3.09, "onset_above_band_gap_eV": 1.48, "onset_of_direct_absorption_at_10_per_μm_eV": 3.83, "direct_absorption_at_589_nm_per_μm": 0, "efficiency_of_an_ideal_solar_cell_0.5_μm_thick_by_direct_absorption_percent": 1.8}, "ground_state": {"method": "r²SCAN+U", "program": "dft", "energy_above_hull_meV_per_atom": 0, "magnetic_order": "ferrimagnetic"}, "notes_on_the_results": {"notes": ["Every transition is moved up by 0.84 eV, which makes the least direct gap 2.92 eV, as in HSE06. The band gap in HSE06 is 1.61 eV, and without a phonon or the flip of a spin nothing is absorbed between the two.", "The transition across r²SCAN+U's least direct gap, at Γ, is forbidden or nearly so: its Kane energy 2|p|²/m is under 0.01 eV. No transition at that point up to 3.0 eV higher has a mean Kane energy of 1 eV.", "Some polarisation reaches 1 per μm at 3.07 eV, and at 3.26 eV all of them do, a spread of 0.19 eV. The first polarisation lies nearly perpendicular to the bc plane and the last at 53° from c, 46° apart.", "Up to 10 eV, the mean ε₂, smoothed by 0.1 eV, has peaks of 0.73 at 3.4 eV, 1.1 at 3.9 eV, 0.77 at 5.3 eV and 1.2 at 8.5 eV.", "The mean index rises by 0.0421 from 656 to 486 nm, for an Abbe number of 19.4, which doesn't count, since with the flip of a spin the crystal could absorb some of that light across its band gap.", "Sunlight (AM1.5G) offers 25.2 mA/cm² above the band gap of 1.61 eV, of which a film 500 nm thick on a mirror, with no reflection at its front, absorbs 1.6 by direct transitions. With only the radiative loss of a perfect absorber with that gap, a film's efficiency would be 1.8%.", "The remaining notes are on the crystal's structure and ground state.", "The crystal's relaxation began in space group R3c with 48 atoms in the primitive cell, and didn't keep that symmetry.", "Against the structure on which the magnetic orders were first compared, the lowest one's relaxation shifts atoms by up to 0.16 Å."]}, "run_times": {"this_property": ["HSE06 single point with band energies, 2 runs (48 atoms, 16 k-points, bands at 4 k-points, spin-polarised): 2.7 to 3.1 min each on 16 vCPUs (AMD EPYC).", "PBEsol+U single point, 2 runs (48 atoms, 9 k-points, spin-polarised): 25 to 37 s each on 4 vCPUs (AMD EPYC).", "PBEsol+U search for the lowest filling of the orbitals (48 atoms, 9 k-points, spin-polarised, light settings): 4.7 min on 4 vCPUs (AMD EPYC).", "r²SCAN+U single point with independent-particle optics (48 atoms, 108 k-points, 297 bands, k·p interpolation between the k-points, spin-polarised): 4.2 min on 16 vCPUs (AMD EPYC).", "r²SCAN+U single point with independent-particle optics (48 atoms, 108 k-points, 1 k-point for the optics, 92 empty bands, spin-polarised): 6.0 min on 16 vCPUs (AMD EPYC).", "Together these used 4.6 vCPU-hours."]}}